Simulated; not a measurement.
{"material": "anatase TiO₂ with 1 B for Ti and 1 interstitial H in 16 formula units, in the lowest arrangement found, stress-free", "wanted": "its permittivity, soft modes and gap, as a capacitor's dielectric", "series": ["anatase TiO₂ with 1 M for Ti and 1 interstitial H in 16 formula units, in the lowest arrangement found, stress-free: M changes", "anatase TiO₂ with n times 1 B for Ti and 1 interstitial H, in the lowest arrangement found, stress-free: the share changes", "anatase TiO₂ with 1 B for Ti in 16 formula units, made neutral, in the lowest arrangement found, stress-free: what makes it neutral changes"], "method": "Plane-wave PAW DFT in VASP 6.6.1 (a patched build, r10), at 0 K and without spin, in a neutral periodic cell, Ti₁₅BHO₃₂. It has a cutoff of 600 eV, mostly the GW potentials, a correction for Pulay stress, and 4 k-points, moved a quarter of a step off Γ. The learned potential PET-MAD relaxed all 12 distinct arrangements of the added and missing atoms. It then searched for distortions from 202 shaken starts, and PBEsol relaxed its lowest 4 minima and went on from the lowest. The arrangements had two searches, of which the second and longer favoured symmetric ones, and replaced the first only if PBEsol put it 3 meV per formula unit lower. Each functional relaxed the atoms and the lattice itself, and went on downhill wherever a vibration at Γ was unstable, alone or with a strain, whose stiffness was taken from the learned potential. So only distortions with this cell's period were tried. Force constants are by central differences: along all 144 directions in PBEsol, and along the soft and polar ones (26 in r²SCAN+rVV10 and 34 in the LDA) in the others, with PBEsol's between the rest. Optical permittivities and Born charges are by perturbation theory, which VASP doesn't have for meta-GGAs. So each permittivity that is labelled r²SCAN+rVV10 has that functional's structure and forces, but PBEsol's optical part and Born charges on that structure. For fields of 1 MV/cm, the atoms are relaxed at fixed strain under the field's forces on their zero-field Born charges, with the symmetry that the field leaves. Gaps are on a finer mesh through Γ. A hybrid's is for the r²SCAN+rVV10 structure, as PBEsol's gap there plus the hybrid's change from it on a coarse mesh. The dielectric-dependent hybrid is PBE0 with its share of exact exchange set to 1 over PBEsol's mean optical permittivity there.", "definitions": "Permittivities are relative and at fixed strain, for one domain with classical ions at 0 K, and have no part from moving walls, hopping defects or carriers. a, b and c are the conventional axes of the ideal anatase structure, as this cell deforms them. Where it shears them, values along a, b and c are along the three perpendicular directions that lie nearest to them. A mean is a third of the trace. A numerical range is for every force constant being 0.1 eV/Å² stiffer or softer, and a permittivity is given as over a value where a direction that carries a dipole is too flat to resolve. The permittivity between two fields is the change in electric displacement over the change in field, each applied to the relaxed cell. An axis's soft mode is the lowest transverse vibration that gives at least a tenth of the ions' permittivity along it, or else the one that gives most. Where several give about a tenth, a slight change in the forces can change which that is. A negative frequency is an imaginary one. A polar distortion is one that allows a polarisation which the ions on their ideal sites wouldn't, and may be only a dopant's off-centring. Shifts are from the nearest ideal sites, less the anions' mean shift. Their polarisation has no part from the electrons, and includes that of the atoms that move around a dopant or vacancy, which isn't ferroelectricity. Space groups hold within 0.012 Å, and coordinations are Hoppe's effective ones. A cell's framework is the bonds of the cations on Ti's sites, up to 1.3 times each one's mean length. The cell counts as its phase while it keeps most of the ideal framework's bonds, gains few others, and keeps roughly its shape, so it may be tilted, distorted, or rebuilt around a dopant.", "known_errors": ["Against measurements, where the first method is judged by marks that were set beforehand. In these checks alone, a cell with any polar distortion counts as having a 1/ε of 0, since none of the measured crystals is ferroelectric.", "1/ε of rutile, anatase, SnO₂ and GeO₂ at room temperature, in r²SCAN+rVV10, PBEsol and the LDA: 7 values are off by a mean 27%, 31% and 21%, or with signs −23%, −31% and −19% (mark 20%). That misses.", "1/ε of rutile, titanates and BaZrO₃ under 50 K, in r²SCAN+rVV10, PBEsol and the LDA: 6 values are off by a mean 32%, 49% and 31%, or with signs −27%, −49% and −2.7% (mark 20%). That misses.", "1/ε between undoped oxides or their axes, in r²SCAN+rVV10, PBEsol and the LDA: 20 changes are off by 23%, 24% and 26% of their mean size (mark 50%); the sign is right in 20, 20 and 20 of 20 (mark 80%). That passes. Scored again afterwards, with each polar cell's own permittivity: 20 changes are off by 24%, 26% and 26% of their mean size; the sign is right in 20, 19 and 20 of 20.", "1/ε with doping or alloying, in rutile, perovskites and MgO, where Al in rutile has only a sign, in r²SCAN+rVV10, PBEsol and the LDA: 7 changes are off by 132%, 122% and 136% of their mean size (mark 50%); the sign is right in 8, 5 and 7 of 10 (mark 80%). That misses. Scored again afterwards, with each polar cell's own permittivity: 7 changes are off by 62%, 72% and 63% of their mean size; the sign is right in 8, 6 and 7 of 10.", "SrTiO₃'s permittivity between ±1 MV/cm at room temperature, from a fit that is probably extrapolated, and which of two directions in rutile a field lowers more, in r²SCAN+rVV10, PBEsol and the LDA: 1 value is off by 39%, 54% and 17%, or with signs 39%, 54% and 17% (mark 30%); the sign is right in 1, 1 and 1 of 1 (mark 100%). That misses.", "Undoped oxides' soft modes at room temperature, in r²SCAN+rVV10, PBEsol and the LDA: 11 values are off by a mean 17%, 27% and 15%, or with signs −14%, −27% and −9% (mark 15%). That misses.", "Undoped oxides' lattice constants at room temperature, in r²SCAN+rVV10, PBEsol and the LDA: 12 values are off by a mean 0.2%, 0.3% and 1.2%, or with signs −0.2%, −0.3% and −1.2% (mark 0.5%). That passes.", "Undoped oxides' optical permittivity, which for the first method is PBEsol's on its structure, in r²SCAN+rVV10, PBEsol and the LDA: 7 values are off by a mean 15%, 16% and 15%, or with signs 15%, 16% and 15% (mark 10%). That misses.", "Undoped oxides' gaps, mostly optical ones, in HSE06, the dielectric-dependent hybrid, r²SCAN+rVV10, PBEsol and the LDA: 18 values are off by a mean 8%, 6%, 29%, 42% and 40%, or with signs −2.6%, 3.0%, −29%, −42% and −40% (mark 10%); 11 changes are off by 38%, 20%, 38%, 48% and 43% of their mean size (mark 50%); the sign is right in 10, 11, 10, 9 and 10 of 11 (mark 80%). That passes.", "A ferroelectric cell's permittivity is that of one frozen domain. So a dopant or strain that makes it more polar can lower it here, and yet raise it at room temperature, by bringing the Curie point nearer. No such permittivity has a check against measurements.", "A finer k-mesh moved a soft mode's force constant by up to 0.1 eV/Å² in rutile, anatase and SrTiO₃, which is about 3% of a permittivity of 100, and 30% of one of 1,000. Equivalent axes can differ by as much. Four cases were repeated whole on finer meshes, which moved their gaps by under 1%.", "In the first 63 repeats in Quantum ESPRESSO, with other potentials, PBEsol's 1/ε differed by a median 3%. Soft crystals differed more: KTaO₃'s permittivity was about 330 here and 2,500 there, and BaO's 109 and 75.", "A doped cell is one arrangement, and not an average over them. So the arrangement, and the cell's shape, can decide the sign of a change, and of a trend with the share.", "The learned potential slightly favours polar forms. Of the first 135 cells that were searched again from another seed, two ended lower, by 1 and 4 meV per formula unit. "], "static_permittivity_along_a_b_c": {"r²SCAN+rVV10": [51.0, 53.3, 25.0], "PBEsol": [55.2, 58.3, 26.6], "LDA": [46.3, 48.9, 24.8]}, "mean_static_permittivity": {"r²SCAN+rVV10": 43.1, "PBEsol": 46.7, "LDA": 40.0}, "optical_permittivity_along_a_b_c": {"PBEsol on the r²SCAN+rVV10 structure": [6.45, 6.59, 5.94], "PBEsol": [6.44, 6.59, 5.95], "LDA": [6.5, 6.65, 5.97]}, "along b (the most polarisable axis in PBEsol)": {"static_permittivity's_numerical_range": {"r²SCAN+rVV10": [52.4, 54.3], "PBEsol": [57.1, 59.5], "LDA": [48.1, 49.6]}, "permittivity_between_fields_of_±1_MV_per_cm": {"r²SCAN+rVV10": 53.0, "PBEsol": 57.7, "LDA": 48.7}, "polarisation_gained_in_each_field_uC_per_cm2": {"r²SCAN+rVV10": [4.65, 4.55], "PBEsol": [5.09, 4.95], "LDA": [4.23, 4.23]}, "energy_stored_in_each_field_J_per_cm3": {"r²SCAN+rVV10": [2.33, 2.26], "PBEsol": [2.53, 2.45], "LDA": [2.11, 2.11]}}, "soft_mode_along_a_b_c_per_cm": {"r²SCAN+rVV10": [262, 261, 337], "PBEsol": [219, 249, 321], "LDA": [228, 260, 343]}, "its_share_of_the_ions'_permittivity": {"r²SCAN+rVV10": [0.22, 0.39, 0.36], "PBEsol": [0.16, 0.29, 0.12], "LDA": [0.19, 0.28, 0.45]}, "the_cell's_lowest_and_highest_optical_vibration_per_cm": {"PBEsol": [66, 2671]}, "gap_eV": {"r²SCAN+rVV10": 2.54, "PBEsol": 2.16, "LDA": 2.13, "HSE06": 3.68, "dielectric-dependent hybrid": 3.57}, "dielectric-dependent_hybrid's_share_of_exact_exchange": 0.158, "space_group": {"r²SCAN+rVV10": "P1, whose arrangement is itself polar", "PBEsol": "P1, whose arrangement is itself polar", "LDA": "P1, whose arrangement is itself polar"}, "a_b_c_A": {"r²SCAN+rVV10": [3.78, 3.768, 9.515], "PBEsol": [3.775, 3.763, 9.548], "LDA": [3.744, 3.734, 9.456]}, "angles_deg": {"r²SCAN+rVV10": [89.2, 90.0, 89.4], "PBEsol": [89.1, 90.0, 89.3], "LDA": [89.2, 89.9, 89.2]}, "volume_per_formula_unit_A3": {"r²SCAN+rVV10": 33.88, "PBEsol": 33.9, "LDA": 33.04}, "mean_polar_shift_of_Ti_along_a_b_c_A": {"r²SCAN+rVV10": [-0.01, 0.008, -0.005], "PBEsol": [-0.01, 0.007, -0.006], "LDA": [-0.01, 0.006, -0.009]}, "polarisation_of_the_ions'_shifts_by_formal_charges_uC_per_cm2": {"r²SCAN+rVV10": 12.6, "PBEsol": 12.9, "LDA": 13.4}, "what_explains_them_in_r²SCAN+rVV10": {"by_element": {"Ti": {"mean_bond_A": 1.942, "shortest_bond_A": 1.799, "coordination": 5.9, "largest_shift_A": 0.13, "mean_PBEsol_born_charge_along_a_b_c_e": [6.28, 6.47, 5.55]}, "B": {"mean_bond_A": 1.377, "shortest_bond_A": 1.363, "coordination": 3.0, "largest_shift_A": 1.13, "mean_PBEsol_born_charge_along_a_b_c_e": [2.99, 2.27, 2.83]}, "O": {"largest_shift_A": 0.4, "mean_PBEsol_born_charge_along_a_b_c_e": [-3.07, -3.14, -2.71]}, "H": {"mean_bond_A": 0.996, "shortest_bond_A": 0.996, "coordination": 1.0, "largest_shift_A": 0.72, "mean_PBEsol_born_charge_along_a_b_c_e": [1.09, 0.99, 0.58]}}, "framework's_bonds": {"ideal": 96, "lost": 3, "new": 0}, "valence_edge": {"over_the_mean_potential_at_the_oxygen_cores_eV": 122.42, "elements'_shares": {"O": 0.96}}, "conduction_edge": {"over_the_mean_potential_at_the_oxygen_cores_eV": 124.95, "elements'_shares": {"Ti": 0.97}}}, "changes": {"from": "anatase TiO₂, stress-free", "1000 over the mean static permittivity": {"r²SCAN+rVV10": 2.2, "PBEsol": 2.1, "LDA": 2.6, "methods_agree_on_the_sign": "yes"}, "the permittivity between fields of ±1 MV/cm along the most polarisable axis": {"r²SCAN+rVV10": -4.3, "PBEsol": -4.9, "LDA": -4.4, "methods_agree_on_the_sign": "yes"}, "the gap, in eV": {"r²SCAN+rVV10": -0.01, "PBEsol": 0.02, "LDA": 0.02, "HSE06": -0.01, "dielectric-dependent hybrid": 0.07, "methods_agree_on_the_sign": "too close to tell"}}, "r²SCAN+rVV10_structure": {"cell_A": [[7.56, 0.041, 0.002], [0.041, 7.536, 0.054], [0.002, 0.067, 9.515]], "fractional_positions": {"Ti": "0.0050 0.0071 0.9972; 0.2562 0.2607 0.5031; 0.0043 0.2520 0.2521; 0.2530 0.9970 0.7509; 0.9995 0.4998 0.9980; 0.9924 0.7542 0.2410; 0.2499 0.5191 0.7525; 0.5007 0.0019 0.0029; 0.7551 0.2560 0.5016; 0.5033 0.2506 0.2515; 0.7511 0.0028 0.7536; 0.5007 0.5060 0.0028; 0.7472 0.7575 0.5037; 0.5001 0.7496 0.2622; 0.7477 0.5017 0.7513", "B": "0.1725 0.6525 0.4433", "O": "0.0188 0.9991 0.2103; 0.2490 0.2637 0.6987; 0.0053 0.2605 0.4590; 0.2527 0.0160 0.9595; 0.2707 0.0068 0.5408; 0.9924 0.2515 0.0424; 0.2534 0.2622 0.2904; 0.0022 0.0110 0.7935; 0.9904 0.4986 0.2057; 0.2506 0.7591 0.7378; 0.0071 0.7264 0.4573; 0.2499 0.4949 0.9595; 0.2429 0.5265 0.5317; 0.0089 0.7530 0.0404; 0.2441 0.7069 0.3144; 0.9988 0.5019 0.7923; 0.4856 0.9976 0.2131; 0.7499 0.2532 0.7103; 0.5036 0.2590 0.4602; 0.7518 0.9948 0.9619; 0.7670 0.0055 0.5447; 0.5095 0.2524 0.0464; 0.7539 0.2368 0.2949; 0.5030 0.0092 0.7942; 0.5132 0.5020 0.2118; 0.7497 0.7541 0.7098; 0.5138 0.7761 0.4585; 0.7492 0.5106 0.9589; 0.7466 0.5045 0.5431; 0.4893 0.7529 0.0459; 0.7542 0.7576 0.2889; 0.4999 0.5019 0.7937", "H": "0.3639 0.9252 0.5043"}}, "run_times": ["a search with the learned potential PET-MAD (49 atoms): 378 s on 16 vCPUs (AMD EPYC).", "a search with the learned potential PET-MAD (49 atoms): 405 s on 32 vCPUs (AMD EPYC).", "PBEsol relaxation in VASP, 5 runs (49 atoms): 152 to 528 s each on 32 vCPUs (AMD EPYC, Intel Xeon).", "PBEsol forces on displaced atoms in VASP, 12 runs (49 atoms): 1,742 to 3,642 s each on 32 vCPUs (AMD EPYC, Intel Xeon).", "r²SCAN+rVV10 relaxation in VASP, 2 runs (49 atoms): 654 to 1,447 s each on 32 vCPUs (AMD EPYC, Intel Xeon).", "PBEsol permittivity and Born charges by perturbation theory in VASP, 2 runs (49 atoms): 1,027 to 2,790 s each on 32 vCPUs (AMD EPYC, Intel Xeon).", "r²SCAN+rVV10 forces on displaced atoms in VASP, 9 runs (49 atoms): 814 to 2,052 s each on 32 vCPUs (AMD EPYC, Intel Xeon).", "r²SCAN+rVV10 relaxation under constant forces in VASP, 2 runs (49 atoms): 1,199 to 1,301 s each on 32 vCPUs (AMD EPYC).", "r²SCAN+rVV10 levels on a fine mesh in VASP (49 atoms): 1,090 s on 32 vCPUs (AMD EPYC).", "PBEsol relaxation under constant forces in VASP, 2 runs (49 atoms): 270 to 288 s each on 32 vCPUs (AMD EPYC, Intel Xeon).", "PBEsol levels on a fine mesh in VASP, 2 runs (49 atoms): 907 to 1,624 s each on 32 vCPUs (AMD EPYC).", "LDA relaxation in VASP (49 atoms): 365 s on 32 vCPUs (AMD EPYC).", "LDA forces on displaced atoms in VASP, 6 runs (49 atoms): 285 to 2,099 s each on 32 vCPUs (AMD EPYC, Intel Xeon).", "LDA permittivity and Born charges by perturbation theory in VASP (49 atoms): 1,912 s on 32 vCPUs (AMD EPYC).", "LDA relaxation under constant forces in VASP, 2 runs (49 atoms): 213 to 342 s each on 32 vCPUs (AMD EPYC, Intel Xeon).", "LDA levels on a fine mesh in VASP (49 atoms): 929 s on 32 vCPUs (AMD EPYC).", "HSE06 single point in VASP (49 atoms): 988 s on 32 vCPUs (Intel Xeon).", "dielectric-dependent hybrid single point in VASP (49 atoms): 1,450 s on 32 vCPUs (AMD EPYC)."]}